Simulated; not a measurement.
{"formula": "La2CoSn4", "space_group": "Amm2", "property": "Bader charges", "method": {"name": "r²SCAN, with Bader's analysis of the density", "program": "our DFT code", "known_error": "In our tests on over 100 crystals, our DFT code's and VASP's mean charges of an element differed by 0.01 e in the median, and by about 0.3 e at most, in perchlorates, where our DFT code's match a calculation with all the electrons."}, "notes": ["Sites are numbered by element in the order of the structure's list, and are given only where an element's atoms differ by 0.05 e or more.", "A Bader charge is not an oxidation state: in a salt it's usually smaller, and in an alloy it also counts how the atoms share the space.", "Our own script averages the atoms' charges, and gives any maximum of the density on a bond between two like atoms of a non-metal or metalloid to those atoms.", "Electrons between the atoms, as in an electride, count as an atom's unless the density has a maximum there.", "The values leave out spin–orbit coupling.", "The remaining notes are on the crystal's structure and ground state.", "r²SCAN puts the magnetic metals Cr, Fe and Co too low in energy beside many of their compounds, so one that has been made can seem unstable, most of all where that element is among its competing phases.", "r²SCAN can give a metal moments that are too large, or that the real one lacks, and can choose the wrong order."], "caution": "The crystal's structure or ground state is in some doubt; see the notes after the results.", "values": {"mean_charges_e": {"La": 1.44, "Co": -0.45, "Sn": -0.61}, "charges_of_unlike_sites_e": {"La1": 1.4, "La2": 1.48, "Sn1": -0.39, "Sn2": -0.83, "Sn3": -0.79, "Sn4": -0.41}, "mean_basin_volumes_Å3": {"La": 24.1, "Co": 16.6, "Sn": 30.3}}, "structure": {"cell": {"a": 4.536, "b": 4.572, "c": 17.931}, "sites": [["La", "2a", 0, 0, 0], ["La", "2b", 0.5, 0, 0.211], ["Co", "2a", 0, 0, 0.7958], ["Sn", "2a", 0, 0, 0.3623], ["Sn", "2a", 0, 0, 0.6541], ["Sn", "2b", 0.5, 0, 0.551], ["Sn", "2b", 0.5, 0, 0.8605]], "relaxed_in": "r²SCAN", "starting_structure": "a calculated one from the Materials Project"}, "ground_state": {"method": "r²SCAN", "program": "our DFT code", "energy_above_hull_meV_per_atom": 6, "magnetic_order": "antiferromagnetic"}, "notes_on_the_results": {"notes": ["The remaining notes are on the crystal's structure and ground state.", "In its magnetic order, a distortion shifts atoms by up to 0.03 Å, which is averaged out in the structure that is given."]}, "run_times": {"this_property": ["Our DFT code, r²SCAN single point with Bader charges (14 atoms, 288 k-points, spin-polarised): 2.2 min on 16 vCPUs (AMD EPYC)."]}}